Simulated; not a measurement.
{"material": "amorphous SiO₂/largely crystalline HfO₂ with an oxide layer of 75% W and 25% Yb", "family": "dipole layers between amorphous silica and largely crystalline hafnia", "design": {"dopant": "W", "codopant": "Yb", "share": 25}, "added_cations_1e14_per_cm2": {"W": 5.44, "Yb": 1.81}, "method": "Learned potentials made this structure. NEP89 quenched the two films, and PET-MAD relaxed them, and then, with every mass set to 25 u, melted the middle of the stack at 5000 K, held it at 3200 K for 4.5 ps, cooled it to 1400 K in 9 ps and then to 100 K, and relaxed it. r²SCAN in VASP at 420 eV (PAW, Γ point, dipole correction) then relaxed it for up to 12 steps, towards 0.12 eV/Å. Atoms tagged 0 stayed where the potentials put them, and those tagged 2 moved as one body. A threshold shift is the vacuum step of a blank, which is the same stack with a layer of HfO₂, less this stack's. The learned potential is poor for open 4f shells, so it melted Lu in place of Yb, and only the DFT relaxation tells the two apart. There Yb is trivalent, with its 4f electrons held in the core, so their levels are left out of the gap. Our DFT code has no PAW file of Eu, Gd or Yb with 4f in the core, so VASP calculated these cells. The undoped ones are our DFT code's.", "check_against_measurements": "This method missed its check: for six elements, differences between mean shifts were 0.32 V off, where 0.25 was allowed and predicting no change gives 0.44. That supports a large change's direction, and not its size. The other quantities are unchecked. No measured shift was compared for W. No measured shift was compared for Yb.", "limits": "There is no silicon channel, gate metal or fixed charge, and the layer was put at the interface by hand. The potentials have no explicit long-range electrostatics. PET-MAD's energies favour large dipoles more than r²SCAN's do, so it probably exaggerates differences between layers. The slab's free faces can set its gap. The melt's height is fixed by an assumed volume for each oxide, which the added thickness mostly repeats.", "note": "This is one small glass. Its step scatters from glass to glass by 0.6 to 1.2 V, depending on the layer, so only the mean of many is a prediction. A state's shares are of its weight inside VASP's PAW spheres, and another division would give other shares.", "zero_of_the_shifts": "The blank only adds HfO₂ to HfO₂, which should shift nothing, yet its vacuum step lies 0.26 ± 0.05 V from that of the stack with no layer, for an unknown cause. So the zero of these shifts is unsure by about that much, and those from the blank were mostly more negative than the measured ones. This layer's mean shift is negative from the blank and positive from the stack with no layer, so the calculation doesn't show which way it moves a threshold.", "threshold_shift_of_all_cells_V": {"mean": -0.183, "standard_error": 0.09, "cells": 126, "mean_from_the_stack_with_no_layer": 0.083}, "r2SCAN": {"vacuum_step_hafnia_less_silica_eV": -2.483, "slab_gap_eV": 2.155, "highest_filled_state_shares": {"O": 0.98, "Si": 0.01, "Hf": 0.0, "W": 0.0, "Yb": 0.0}, "lowest_empty_state_shares": {"O": 0.21, "Si": 0.0, "Hf": 0.06, "W": 0.73, "Yb": 0.0}, "threshold_shift_V": 0.912, "largest_force_left_eV_per_angstrom": 0.221, "dopants": {"W": {"effective_coordination_number": 4.42, "oxygen_bond_angstrom": 1.831, "share_of_its_oxygens_on_Si": 0.15, "share_of_its_oxygens_on_Hf": 0.5}, "Yb": {"effective_coordination_number": 4.93, "oxygen_bond_angstrom": 2.191, "share_of_its_oxygens_on_Si": 0.36, "share_of_its_oxygens_on_Hf": 0.45}}, "Si_O_Si_bridges": 45, "oxygens_on_one_Si": 7, "O_O_bonds": 0}, "structure_from_the_learned_potentials": {"cell_angstrom": [10.5, 10.5, 30.0], "elements": "O Si Si O O Si Si O O Si O O O O O O Si Si O O O O O Si O O O O O Si O O Si Si Si O O O O O Si O Si O O Si O Si O O O O O O Si Si Si O Si O Si O O O O O Si Si Si O O O O O O O Hf O O Hf Hf O Hf O Hf O O Hf O O O Hf O O Hf O Hf O O Hf O O O O Hf O O O Hf Hf O O O Hf O Hf O Hf O O O Hf O Hf O Hf O O O Hf O O Hf O O Hf O Hf O O O Hf O O O O W O O O O O O O W O O O O O O W W O W O O Yb O O W Yb O", "tags": "01110110100100100000110011110000010110001101001101000110001101001101100012212112121121211212222111121122221221122221211121122112121112212211212211111111111111111111111111111", "positions_angstrom": [[3.617, 1.126, 7.231], [0.478, 0.071, 11.148], [6.733, 0.747, 11.151], [7.803, 0.91, 9.945], [2.63, 7.328, 5.404], [6.818, 6.291, 11.438], [3.173, 2.536, 12.404], [6.095, 4.151, 5.642], [7.579, 7.317, 12.431], [1.507, 3.139, 6.027], [9.418, 0.23, 5.858], [1.733, 7.854, 9.871], [2.141, 4.634, 5.788], [0.182, 6.115, 5.85], [6.128, 3.182, 10.044], [10.441, 2.784, 5.695], [6.279, 2.517, 5.832], [1.749, 6.162, 6.18], [7.219, 9.412, 6.71], [8.988, 1.961, 7.781], [1.99, 10.235, 10.955], [6.624, 3.146, 14.778], [2.459, 2.173, 5.13], [8.832, 9.543, 6.811], [6.628, 4.825, 12.108], [3.96, 9.118, 10.216], [10.242, 6.501, 10.876], [1.03, 7.746, 12.673], [9.32, 8.074, 6.415], [2.61, 7.685, 8.5], [4.846, 8.746, 6.171], [6.202, 2.205, 7.431], [6.778, 5.261, 6.632], [7.709, 8.796, 13.008], [9.443, 6.507, 6.786], [10.32, 1.202, 10.105], [6.813, 2.079, 12.138], [1.699, 2.822, 7.622], [9.465, 6.393, 8.418], [7.808, 2.2, 5.38], [0.624, 7.817, 11.017], [5.432, 7.022, 11.026], [3.26, 8.761, 5.948], [9.509, 4.151, 10.197], [5.09, 1.649, 5.115], [9.194, 1.832, 6.156], [3.075, 1.456, 9.641], [3.616, 0.246, 10.676], [9.324, 9.931, 8.31], [7.73, 6.139, 10.15], [3.969, 6.852, 8.814], [2.619, 8.9, 7.426], [6.53, 4.688, 8.132], [10.194, 9.161, 10.96], [5.982, 3.411, 11.634], [3.077, 2.262, 8.258], [6.088, 8.315, 7.077], [6.265, 6.781, 6.587], [9.258, 5.692, 9.863], [1.783, 3.08, 11.829], [3.602, 1.123, 5.6], [5.309, 0.542, 10.507], [8.343, 5.433, 6.287], [1.749, 6.509, 7.788], [7.271, 10.003, 12.075], [9.263, 8.952, 13.592], [5.746, 3.326, 8.509], [9.093, 0.892, 9.006], [4.87, 7.865, 9.77], [5.972, 8.356, 8.71], [3.092, 10.142, 5.098], [4.138, 3.494, 8.358], [3.598, 1.0, 12.189], [0.258, 7.908, 22.879], [0.306, 9.66, 24.834], [6.491, 2.611, 21.134], [1.672, 9.658, 23.359], [2.483, 2.427, 17.761], [8.222, 9.379, 17.387], [6.921, 2.651, 23.377], [10.277, 0.222, 14.549], [5.51, 0.906, 22.889], [10.393, 4.466, 20.767], [1.456, 2.832, 21.233], [9.513, 4.402, 24.469], [9.34, 6.262, 21.13], [8.365, 9.655, 24.899], [0.129, 7.868, 17.271], [1.419, 9.539, 21.253], [8.032, 4.401, 23.091], [6.615, 4.598, 19.208], [6.921, 6.152, 23.377], [3.108, 9.656, 24.893], [8.367, 6.155, 24.899], [1.672, 2.657, 23.356], [6.72, 9.694, 21.268], [5.146, 7.895, 20.778], [0.869, 8.954, 18.848], [3.93, 2.16, 20.451], [6.924, 9.653, 23.373], [9.236, 7.666, 18.966], [9.182, 4.689, 19.136], [5.551, 2.651, 24.85], [5.505, 4.401, 22.891], [1.671, 6.158, 23.359], [2.787, 7.908, 23.075], [1.313, 4.263, 19.273], [8.035, 7.903, 23.086], [9.511, 7.904, 24.469], [5.366, 4.4, 20.716], [6.642, 6.07, 21.291], [5.507, 7.897, 22.89], [8.366, 2.651, 24.902], [9.513, 0.905, 24.468], [5.552, 6.15, 24.85], [2.65, 6.032, 19.432], [0.255, 4.406, 22.878], [5.453, 0.81, 20.828], [2.132, 4.248, 15.99], [0.398, 9.279, 15.706], [0.308, 2.657, 24.835], [2.605, 9.716, 19.557], [3.84, 0.236, 18.311], [4.254, 4.405, 24.471], [5.55, 9.654, 24.84], [0.037, 7.959, 20.702], [8.934, 0.855, 19.223], [2.789, 0.906, 23.073], [9.344, 9.565, 20.954], [4.254, 7.904, 24.471], [1.414, 6.274, 21.031], [4.138, 9.735, 20.951], [10.313, 0.93, 20.743], [2.785, 4.41, 23.075], [0.307, 6.155, 24.836], [7.92, 9.57, 19.448], [0.26, 0.911, 22.877], [4.255, 0.904, 24.47], [9.345, 3.118, 13.749], [9.403, 2.726, 20.841], [8.038, 0.904, 23.082], [7.891, 6.167, 19.671], [3.108, 2.656, 24.886], [3.108, 6.158, 24.89], [3.524, 7.898, 19.307], [8.471, 0.815, 15.108], [7.333, 8.406, 16.131], [6.822, 8.742, 14.375], [0.919, 1.641, 15.467], [4.136, 1.635, 16.094], [6.312, 2.222, 17.545], [8.722, 3.212, 16.721], [4.183, 6.112, 20.929], [1.475, 1.063, 19.54], [8.236, 2.671, 15.093], [3.008, 2.666, 14.045], [3.755, 4.277, 19.31], [6.254, 0.265, 19.041], [1.371, 6.587, 18.028], [0.102, 0.754, 12.601], [0.898, 6.805, 15.486], [2.432, 2.781, 19.527], [10.406, 7.321, 14.125], [6.375, 7.182, 16.817], [5.259, 0.816, 17.295], [8.924, 7.465, 15.77], [6.634, 7.86, 19.427], [10.262, 3.005, 11.74], [5.96, 9.963, 16.397], [4.433, 3.488, 12.041], [2.45, 2.593, 15.762], [8.055, 2.879, 18.846], [9.709, 5.885, 13.573]]}, "structure_after_r2SCAN": {"cell_angstrom": [10.5, 10.5, 30.0], "elements": "O Si Si O O Si Si O O Si O O O O O O Si Si O O O O O Si O O O O O Si O O Si Si Si O O O O O Si O Si O O Si O Si O O O O O O Si Si Si O Si O Si O O O O O Si Si Si O O O O O O O Hf O O Hf Hf O Hf O Hf O O Hf O O O Hf O O Hf O Hf O O Hf O O O O Hf O O O Hf Hf O O O Hf O Hf O Hf O O O Hf O Hf O Hf O O O Hf O O Hf O O Hf O Hf O O O Hf O O O O W O O O O O O O W O O O O O O W W O W O O Yb O O W Yb O", "tags": "01110110100100100000110011110000010110001101001101000110001101001101100012212112121121211212222111121122221221122221211121122112121112212211212211111111111111111111111111111", "positions_angstrom": [[3.617, 1.126, 7.231], [0.473, 0.062, 11.129], [6.725, 0.777, 11.142], [7.816, 0.948, 9.959], [2.63, 7.328, 5.404], [6.814, 6.304, 11.436], [3.137, 2.583, 12.308], [6.095, 4.151, 5.642], [7.572, 7.335, 12.427], [1.507, 3.139, 6.027], [9.418, 0.23, 5.858], [1.74, 7.842, 9.89], [2.141, 4.634, 5.788], [0.182, 6.115, 5.85], [6.147, 3.177, 10.042], [10.441, 2.784, 5.695], [6.279, 2.517, 5.832], [1.749, 6.162, 6.18], [7.219, 9.412, 6.71], [8.988, 1.961, 7.781], [1.988, 10.221, 10.986], [6.611, 3.383, 14.687], [2.459, 2.173, 5.13], [8.832, 9.543, 6.811], [6.618, 4.842, 12.11], [3.969, 9.128, 10.228], [10.24, 6.487, 10.903], [1.021, 7.778, 12.697], [9.32, 8.074, 6.415], [2.61, 7.685, 8.5], [4.846, 8.746, 6.171], [6.202, 2.205, 7.431], [6.778, 5.261, 6.632], [7.67, 8.818, 12.984], [9.443, 6.507, 6.786], [10.333, 1.185, 10.073], [6.803, 2.096, 12.151], [1.699, 2.822, 7.622], [9.465, 6.393, 8.418], [7.808, 2.2, 5.38], [0.624, 7.808, 11.03], [5.43, 7.025, 11.02], [3.26, 8.761, 5.948], [9.496, 4.157, 10.148], [5.09, 1.649, 5.115], [9.194, 1.832, 6.156], [3.062, 1.445, 9.636], [3.607, 0.252, 10.679], [9.324, 9.931, 8.31], [7.736, 6.155, 10.159], [3.969, 6.852, 8.814], [2.619, 8.9, 7.426], [6.53, 4.688, 8.132], [10.184, 9.152, 10.966], [5.982, 3.43, 11.624], [3.077, 2.262, 8.258], [6.088, 8.315, 7.077], [6.265, 6.781, 6.587], [9.256, 5.706, 9.855], [1.772, 3.102, 11.656], [3.602, 1.123, 5.6], [5.294, 0.568, 10.526], [8.343, 5.433, 6.287], [1.749, 6.509, 7.788], [7.248, 10.017, 12.045], [9.203, 9.038, 13.597], [5.746, 3.326, 8.509], [9.088, 0.891, 8.994], [4.869, 7.872, 9.767], [5.972, 8.356, 8.71], [3.092, 10.142, 5.098], [4.138, 3.494, 8.358], [3.563, 1.038, 12.188], [0.026, 8.131, 22.812], [0.074, 9.882, 24.767], [6.158, 2.844, 21.072], [1.44, 9.881, 23.292], [2.326, 2.623, 17.676], [8.0, 9.64, 17.338], [6.689, 2.874, 23.31], [10.185, 0.358, 14.498], [5.278, 1.129, 22.822], [10.181, 4.708, 20.692], [1.223, 2.977, 21.188], [9.281, 4.625, 24.402], [9.154, 6.506, 21.036], [8.133, 9.878, 24.832], [-0.014, 8.063, 17.261], [1.208, 9.78, 21.199], [7.8, 4.624, 23.024], [6.442, 4.834, 19.139], [6.689, 6.375, 23.31], [2.876, 9.879, 24.826], [8.135, 6.378, 24.832], [1.44, 2.88, 23.289], [6.522, 9.915, 21.214], [4.922, 8.143, 20.719], [0.696, 9.195, 18.795], [3.582, 1.954, 20.186], [6.692, 9.876, 23.306], [9.024, 7.94, 18.916], [9.001, 4.952, 19.048], [5.319, 2.874, 24.783], [5.274, 4.624, 22.824], [1.439, 6.381, 23.292], [2.555, 8.131, 23.008], [1.116, 4.463, 19.234], [7.804, 8.126, 23.019], [9.279, 8.127, 24.402], [5.237, 4.69, 20.685], [6.485, 6.294, 21.231], [5.275, 8.12, 22.823], [8.134, 2.874, 24.836], [9.281, 1.128, 24.401], [5.32, 6.372, 24.783], [2.459, 6.198, 19.484], [0.024, 4.629, 22.811], [5.263, 1.0, 20.775], [2.067, 4.432, 15.89], [0.29, 9.429, 15.655], [0.076, 2.88, 24.768], [2.413, 9.973, 19.507], [3.559, 0.238, 18.035], [4.022, 4.628, 24.404], [5.318, 9.876, 24.773], [-0.14, 8.195, 20.62], [8.602, 1.096, 19.238], [2.558, 1.128, 23.006], [9.145, 9.764, 20.871], [4.022, 8.127, 24.404], [1.218, 6.463, 21.048], [3.942, 9.935, 20.906], [10.044, 1.163, 20.699], [2.553, 4.633, 23.008], [0.075, 6.378, 24.769], [7.706, 9.775, 19.384], [0.028, 1.134, 22.81], [4.024, 1.127, 24.403], [9.357, 3.249, 13.677], [9.167, 2.989, 20.759], [7.806, 1.127, 23.016], [7.709, 6.418, 19.584], [2.877, 2.879, 24.819], [2.877, 6.381, 24.824], [3.261, 8.105, 19.336], [8.379, 0.975, 15.011], [7.2, 8.537, 16.116], [6.744, 8.769, 14.328], [0.785, 1.784, 15.423], [4.019, 1.845, 15.992], [6.217, 2.27, 17.449], [8.692, 3.378, 16.663], [4.014, 6.347, 20.897], [1.094, 1.262, 19.39], [8.208, 2.843, 15.016], [2.844, 2.811, 13.924], [3.544, 4.366, 19.499], [5.927, 0.353, 18.962], [1.098, 6.791, 18.195], [0.07, 0.788, 12.564], [0.872, 6.996, 15.586], [2.171, 2.902, 19.446], [10.394, 7.483, 14.178], [6.283, 7.289, 16.855], [5.074, 0.9, 17.194], [8.838, 7.633, 15.852], [6.42, 8.081, 19.396], [10.245, 2.99, 11.654], [5.741, 10.045, 16.254], [4.423, 3.512, 11.997], [2.336, 2.757, 15.656], [7.873, 3.139, 18.703], [9.624, 6.037, 13.722]]}, "run_times": ["melt and quench of 2 cells with the learned potential PET-MAD, 64 runs (173 atoms): 2,274 to 6,916 s each on 4 vCPUs (AMD EPYC, Intel Xeon).", "r²SCAN relaxation in VASP, 128 runs (173 atoms): 1,358 to 14,206 s each on 16 vCPUs (AMD EPYC, Intel Xeon).", "HSE06 single point in VASP, 4 runs (173 atoms): 2,264 to 3,886 s each on 16 vCPUs (AMD EPYC, Intel Xeon)."]}